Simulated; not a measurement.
{"formula": "Ba5Sb", "space_group": "C2/m", "property": "magnetic ground state among collinear orders", "method": {"name": "r²SCAN", "program": "dft", "known_error": "On metals with no moment on V to Ni or in an f shell in our tests, it told rightly whether a magnet has a net moment or is an antiferromagnet in 4 of 7, gave moments to 7 of 18 that have no magnetic order, and made weak magnets' moments several times too large. Its competing phases and elements may have used any of our builds. Put on one zero, their energies agreed within 0.13 meV per atom in nine of ten, but about one magnetic run in fifty ended in another state."}, "notes": ["The moments are spins alone, and a site's is that within a sphere whose radius is about 0.4 of its atom's shortest bond.", "A label such as Ba1 counts that element's sites, in the structure's order.", "The values with spin–orbit coupling rest on a further run, with no atom moved and the spins started along c. All the others leave it out."], "caution": "Some of these results are doubtful; see the notes after them.", "structure": {"cell": {"a": 15.456, "b": 4.514, "c": 11.147, "beta": 116.93}, "sites": [["Ba", "2a", 0, 0, 0], ["Ba", "4i", 0.3369, 0, 0.2329], ["Ba", "4i", 0.3793, 0, 0.6151], ["Sb", "2c", 0, 0, 0.5]], "relaxed_in": "r²SCAN", "starting_structure": "a calculated one from the Alexandria database"}, "values": {"magnetic_order": "ferromagnetic", "kind_of_order_is_decided_in_this_method": true, "net_moment_μB_per_formula_unit": 0.31, "magnetisation_T": 0.01, "site_moments_μB": {"Ba1": -0.24, "Ba2": 0.03, "Ba3": 0.07}, "spin_polarisation_at_fermi_level_percent": -5, "with_spin_orbit": {"sizes_of_spin_moments_μB": {"Ba": {"from": 0.04, "to": 0.22}}, "net_spin_moment_μB_per_formula_unit": 0.44}, "without_it_on_the_same_k_points": {"sizes_of_spin_moments_μB": {"Ba": {"from": 0.04, "to": 0.22}}, "net_spin_moment_μB_per_formula_unit": 0.44}, "list_of_orders": [{"order": "parallel spins", "energy_meV_per_magnetic_atom": -33}, {"order": "spins opposed in none of the Ba1–Ba1 pairs at 4.49 Å, all at 8.14 Å and all at 10.51 Å", "energy_meV_per_magnetic_atom": -12.5}, {"order": "parallel spins (0.1 μB on Ba)", "energy_meV_per_magnetic_atom": 0}, {"order": "spins opposed in none of the Ba1–Ba1 pairs at 4.49 Å, none at 8.14 Å and all at 10.51 Å", "energy_meV_per_magnetic_atom": 1.3}, {"order": "spins opposed in all of the Ba1–Ba1 pairs at 4.49 Å, half at 8.14 Å and half at 10.51 Å", "energy_meV_per_magnetic_atom": 61}]}, "ground_state": {"method": "r²SCAN", "program": "dft", "energy_above_hull_meV_per_atom": 82}, "notes_on_the_results": {"notes": ["By their coarse meshes of k-points, the list's energies can be several meV off.", "The polarisation is averaged over about 0.1 eV, and is negative since it favours the minority spin.", "DFT often gives a metal weak moments that the real one lacks, so this one's may not be real.", "This is the lowest state found from nine collinear starts. The list's distances and energies, per magnetic atom, are from rougher runs with fewer k-points, on the structure relaxed from parallel spins. With the two compared states relaxed and with the full k-points, the best other state lies 6.9 meV per magnetic atom higher. The list leaves out further states, from +13.2 up. The atoms that count as magnetic here are 1/5 of the Ba.", "Its states at the Fermi level have no value with spin–orbit coupling, since the ground state and the further runs with it and without it don't all have the same net moment, which may or may not be the coupling's doing."]}}